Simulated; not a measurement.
{"formula": "Pt3Zn4", "space_group": "R-3m", "property": "plasma frequency and Fermi velocity", "method": {"name": "r²SCAN", "program": "The DFT code and BoltzTraP2 26.3.1", "known_error": "In our tests on 28 metals, its plasma frequencies missed the measured ones by 13% in the median and were mostly too high, most of all in the magnets Fe and FeSn, at 1.7 and 2.6 times the measured."}, "notes": ["BoltzTraP2 interpolated the bands from 213 irreducible k-points. The sums over the Fermi surface are at 300 K, without spin–orbit coupling. The plasma frequency is Drude's, unscreened. All electrons are taken to have one mean free path λ, which isn't calculated. Correlations that make electrons heavier are left out."], "values": {"plasma_frequency_eV": 6.3, "rms_fermi_velocity_1e5_m_per_s": 8.53, "resistivity_times_mean_free_path_1e-16_ohm_m2": 11.0, "lowest_plasma_frequency_eV": 5.74, "highest_plasma_frequency_eV": 6.57, "resistivity_times_mean_free_path_along_best_axis_1e-16_ohm_m2": 10.1, "resistivity_times_mean_free_path_along_worst_axis_1e-16_ohm_m2": 13.3}, "structure": {"cell": {"a": 4.279, "c": 20.323}, "sites": [["Pt", "3a", 0, 0, 0], ["Pt", "6c", 0, 0, 0.2536], ["Zn", "6c", 0, 0, 0.1298], ["Zn", "6c", 0, 0, 0.3859]], "relaxed_in": "r²SCAN", "starting_structure": "a calculated one from the Alexandria database"}, "ground_state": {"method": "r²SCAN", "program": "dft", "energy_above_hull_meV_per_atom": 64, "magnetic_order": "none"}, "notes_on_the_results": {"notes": ["The plasma frequency is 6.57 eV in the ab plane and 5.74 along c, with a root mean square of 6.30. On their own k-mesh, these sums have 0.32 states per eV and atom at the Fermi level.", "The resistivity times λ is 10.1 × 10⁻¹⁶ Ω m² in the ab plane and 13.3 along c, with a harmonic mean of 11.0."]}, "run_times": {"this_property": ["r²SCAN single point with band energies, 2 runs (7 atoms, 500 k-points): 11 s (bands at 98 k-points) and 18 s (bands at 213 k-points) on 4 vCPUs (AMD EPYC).", "r²SCAN single point with band energies (7 atoms, 500 k-points, bands at 320 k-points): 13 s on 16 vCPUs (AMD EPYC).", "BoltzTraP2, band interpolation and Boltzmann transport, 2 runs (7 atoms, 4 bands): 10 s (213 irreducible k-points) and 12 s (98 irreducible k-points) on 4 vCPUs (AMD EPYC).", "Together these used 6.9 vCPU-minutes."]}}